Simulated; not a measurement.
{"material": "amorphous AlScO₃ on 4H-SiC", "family": "amorphous insulators on GaN and silicon carbide", "design": {"channel": "4H-SiC", "host": "Al", "guest": "Sc", "share": 0.5, "nitrogen": 0}, "what": "one periodic stack of amorphous AlScO₃ and 4H-SiC(0001), with two interfaces", "formula": "Al21Sc21C120H24O75Si120", "method": "Quenched from the melt with the learned potential PET-MAD, and partly relaxed in r²SCAN with the channel's inner planes held. The barriers use this stack's line-up, HSE06 edges for the channel, and dielectric-dependent PBE0 edges for the vibrating glass. The channel is two mirrored halves, whose backs are capped with hydrogen and face each other across a gap.", "check_against_measurements": {"summary": "Barriers for holes were compared with 18 photoemission values from three groups, mostly of simple oxides on GaN. A change of insulator within one group's values was 0.63 eV off, against 1.03 eV for predicting no change, but among the metal oxides alone it was hardly better than predicting no change. Barriers for electrons failed the same check (1.6 eV off, no better than no change), and oxynitrides, the interface's own dipole and the other properties are unchecked.", "properties": {"barrier for holes": {"bar": "missed, with an error in a change of 0.63 eV, where 0.5 was allowed and predicting no change gives 1.03", "least_change_taken_as_resolved": "0.65 eV"}}, "failed": {"barrier for electrons": "an error in a change of 1.63 eV, against a bar of 0.50 and 1.60 for predicting no change"}}, "caveats": ["The hybrid's gaps of these glasses can miss those of real films by about 2 eV either way. Silica's is 9.9 eV against a measured 8.9 (Afanas'ev and Stesmans, 2000), and MgO's barriers on GaN are 2.3 eV for holes and 0.1 for electrons, against a measured 1.2 and 2.8 (Supardan and colleagues, 2019)."], "caution": "Some of these results are doubtful; see the notes after them.", "against_photoemission": "This very pair wasn't compared. In the check's Al₂O₃ on 4H-SiC, the insulator's conduction edge over the channel's valence edge is 0.82 eV below one group's measured value, and the barrier for holes is 0.71 eV above one group's measured value. In the check's Al₂Hf₂O₇ on 4H-SiC, the insulator's conduction edge over the channel's valence edge is 0.24 eV below one group's measured value, and the barrier for holes is 1.01 eV above one group's measured value. This design may miss by another amount.", "quench_ps": 14.1, "barriers_ev": {"electrons": 1.794, "holes": 1.603}, "r2scan_gap_at_one_k_point_ev": 2.968, "largest_force_left_ev_angstrom": 0.117, "structure_from_learned_potential": {"lattice_angstrom": [[9.228, 5.328, 0.0], [-9.228, 5.328, 0.0], [0.0, 0.0, 45.077]], "sites_fractional": [["Si", 0.0015, 0.5024, 0.607], ["Si", 0.1665, 0.8367, 0.6082], ["Si", 0.9981, 0.0033, 0.6092], ["Si", 0.1693, 0.3358, 0.6065], ["Si", 0.3356, 0.6708, 0.6076], ["Si", 0.3321, 0.1656, 0.6097], ["Si", 0.5026, 0.503, 0.6086], ["Si", 0.6645, 0.8402, 0.6083], ["Si", 0.4967, 0.002, 0.6087], ["Si", 0.6686, 0.3414, 0.6103], ["Si", 0.8352, 0.6721, 0.6065], ["Si", 0.8366, 0.1744, 0.6073], ["C", 0.1679, 0.6704, 0.5942], ["C", 0.3323, 0.0024, 0.5941], ["C", 0.1669, 0.1674, 0.5948], ["C", 0.3362, 0.5032, 0.5944], ["C", 0.499, 0.8373, 0.5935], ["C", 0.4989, 0.3344, 0.5953], ["C", 0.6662, 0.6712, 0.5944], ["C", 0.8337, 0.0043, 0.5944], ["C", 0.6663, 0.1714, 0.5959], ["C", 0.8346, 0.5034, 0.594], ["C", 0.0013, 0.8389, 0.5943], ["C", 0.0032, 0.3372, 0.5929], ["Si", 0.167, 0.6676, 0.5521], ["Si", 0.3332, 0.0005, 0.5523], ["Si", 0.1667, 0.1662, 0.5524], ["Si", 0.3342, 0.5006, 0.5521], ["Si", 0.4998, 0.8342, 0.552], ["Si", 0.4996, 0.3331, 0.5528], ["Si", 0.6661, 0.6673, 0.5522], ["Si", 0.8335, 0.0006, 0.5523], ["Si", 0.6662, 0.1676, 0.5529], ["Si", 0.8332, 0.5001, 0.5521], ["Si", 0.0004, 0.8346, 0.5522], ["Si", 0.0005, 0.3338, 0.5515], ["C", 0.1667, 0.5, 0.5382], ["C", 0.3333, 0.8333, 0.5382], ["C", 0.1667, 1.0, 0.5382], ["C", 0.3333, 0.3333, 0.5382], ["C", 0.5, 0.6667, 0.5382], ["C", 0.5, 0.1667, 0.5382], ["C", 0.6667, 0.5, 0.5382], ["C", 0.8333, 0.8333, 0.5382], ["C", 0.6667, 1.0, 0.5382], ["C", 0.8333, 0.3333, 0.5382], ["C", 0.0, 0.6667, 0.5382], ["C", 0.0, 0.1667, 0.5382], ["Si", 0.1667, 0.5, 0.4962], ["Si", 0.3333, 0.8333, 0.4962], ["Si", 0.1667, 1.0, 0.4962], ["Si", 0.3333, 0.3333, 0.4962], ["Si", 0.5, 0.6667, 0.4962], ["Si", 0.5, 0.1667, 0.4962], ["Si", 0.6667, 0.5, 0.4962], ["Si", 0.8333, 0.8333, 0.4962], ["Si", 0.6667, 1.0, 0.4962], ["Si", 0.8333, 0.3333, 0.4962], ["Si", 0.0, 0.6667, 0.4962], ["Si", 0.0, 0.1667, 0.4962], ["C", 0.1667, 0.6667, 0.4822], ["C", 0.3333, 0.0, 0.4822], ["C", 0.1667, 0.1667, 0.4822], ["C", 0.3333, 0.5, 0.4822], ["C", 0.5, 0.8333, 0.4822], ["C", 0.5, 0.3333, 0.4822], ["C", 0.6667, 0.6667, 0.4822], ["C", 0.8333, 0.0, 0.4822], ["C", 0.6667, 0.1667, 0.4822], ["C", 0.8333, 0.5, 0.4822], ["C", 0.0, 0.8333, 0.4822], ["C", 0.0, 0.3333, 0.4822], ["Si", 0.1667, 0.6667, 0.4404], ["Si", 0.3333, 0.0, 0.4404], ["Si", 0.1667, 0.1667, 0.4404], ["Si", 0.3333, 0.5, 0.4404], ["Si", 0.5, 0.8333, 0.4404], ["Si", 0.5, 0.3333, 0.4404], ["Si", 0.6667, 0.6667, 0.4404], ["Si", 0.8333, 0.0, 0.4404], ["Si", 0.6667, 0.1667, 0.4404], ["Si", 0.8333, 0.5, 0.4404], ["Si", 0.0, 0.8333, 0.4404], ["Si", 0.0, 0.3333, 0.4404], ["C", 1.0, 0.5, 0.4265], ["C", 0.1667, 0.8333, 0.4265], ["C", 0.0, 0.0, 0.4265], ["C", 0.1667, 0.3333, 0.4265], ["C", 0.3333, 0.6667, 0.4265], ["C", 0.3333, 0.1667, 0.4265], ["C", 0.5, 0.5, 0.4265], ["C", 0.6667, 0.8333, 0.4265], ["C", 0.5, 1.0, 0.4265], ["C", 0.6667, 0.3333, 0.4265], ["C", 0.8333, 0.6667, 0.4265], ["C", 0.8333, 0.1667, 0.4265], ["Si", 1.0, 0.5, 0.3845], ["Si", 0.1667, 0.8333, 0.3845], ["Si", 0.0, 0.0, 0.3845], ["Si", 0.1667, 0.3333, 0.3845], ["Si", 0.3333, 0.6667, 0.3845], ["Si", 0.3333, 0.1667, 0.3845], ["Si", 0.5, 0.5, 0.3845], ["Si", 0.6667, 0.8333, 0.3845], ["Si", 0.5, 1.0, 0.3845], ["Si", 0.6667, 0.3333, 0.3845], ["Si", 0.8333, 0.6667, 0.3845], ["Si", 0.8333, 0.1667, 0.3845], ["C", 0.1667, 0.6667, 0.3705], ["C", 0.3333, 0.0, 0.3705], ["C", 0.1667, 0.1667, 0.3705], ["C", 0.3333, 0.5, 0.3705], ["C", 0.5, 0.8333, 0.3705], ["C", 0.5, 0.3333, 0.3705], ["C", 0.6667, 0.6667, 0.3705], ["C", 0.8333, 0.0, 0.3705], ["C", 0.6667, 0.1667, 0.3705], ["C", 0.8333, 0.5, 0.3705], ["C", 0.0, 0.8333, 0.3705], ["C", 0.0, 0.3333, 0.3705], ["H", 0.1667, 0.6667, 0.3468], ["H", 0.3333, 0.0, 0.3468], ["H", 0.1667, 0.1667, 0.3468], ["H", 0.3333, 0.5, 0.3468], ["H", 0.5, 0.8333, 0.3468], ["H", 0.5, 0.3333, 0.3468], ["H", 0.6667, 0.6667, 0.3468], ["H", 0.8333, 0.0, 0.3468], ["H", 0.6667, 0.1667, 0.3468], ["H", 0.8333, 0.5, 0.3468], ["H", 0.0, 0.8333, 0.3468], ["H", 0.0, 0.3333, 0.3468], ["Si", 0.9987, 0.5009, 0.0005], ["Si", 0.1653, 0.8352, 0.9995], ["Si", 0.0001, 0.9993, 0.9992], ["Si", 0.1621, 0.3342, 0.9999], ["Si", 0.3312, 0.6684, 0.9995], ["Si", 0.3363, 0.1705, 0.9983], ["Si", 0.5011, 0.5012, 0.001], ["Si", 0.6685, 0.8326, 0.9993], ["Si", 0.5002, 0.002, 0.9998], ["Si", 0.6676, 0.3372, 0.0], ["Si", 0.8333, 0.6667, 0.0029], ["Si", 0.8345, 0.1692, 0.9992], ["C", 0.1657, 0.6686, 0.0135], ["C", 0.3321, 0.0013, 0.013], ["C", 0.1664, 0.1677, 0.0124], ["C", 0.3325, 0.5009, 0.0133], ["C", 0.5007, 0.8335, 0.0128], ["C", 0.5006, 0.3349, 0.0141], ["C", 0.6664, 0.6672, 0.0147], ["C", 0.8337, 0.0014, 0.013], ["C", 0.6677, 0.1692, 0.0132], ["C", 0.834, 0.5007, 0.0148], ["C", 0.0004, 0.835, 0.0144], ["C", 0.9983, 0.335, 0.0143], ["Si", 0.1666, 0.6671, 0.0557], ["Si", 0.3329, 0.0003, 0.0554], ["Si", 0.1667, 0.1668, 0.0552], ["Si", 0.3331, 0.5001, 0.0557], ["Si", 0.5002, 0.8332, 0.0554], ["Si", 0.4999, 0.3333, 0.0559], ["Si", 0.6663, 0.6668, 0.0564], ["Si", 0.8334, 0.0003, 0.0554], ["Si", 0.667, 0.1672, 0.0555], ["Si", 0.8334, 0.4997, 0.0564], ["Si", 0.0006, 0.8341, 0.0562], ["Si", 0.9995, 0.3334, 0.056], ["C", 0.1667, 0.5, 0.0697], ["C", 0.3333, 0.8333, 0.0697], ["C", 0.1667, 1.0, 0.0697], ["C", 0.3333, 0.3333, 0.0697], ["C", 0.5, 0.6667, 0.0697], ["C", 0.5, 0.1667, 0.0697], ["C", 0.6667, 0.5, 0.0697], ["C", 0.8333, 0.8333, 0.0697], ["C", 0.6667, 1.0, 0.0697], ["C", 0.8333, 0.3333, 0.0697], ["C", 0.0, 0.6667, 0.0697], ["C", 0.0, 0.1667, 0.0697], ["Si", 0.1667, 0.5, 0.1117], ["Si", 0.3333, 0.8333, 0.1117], ["Si", 0.1667, 1.0, 0.1117], ["Si", 0.3333, 0.3333, 0.1117], ["Si", 0.5, 0.6667, 0.1117], ["Si", 0.5, 0.1667, 0.1117], ["Si", 0.6667, 0.5, 0.1117], ["Si", 0.8333, 0.8333, 0.1117], ["Si", 0.6667, 1.0, 0.1117], ["Si", 0.8333, 0.3333, 0.1117], ["Si", 0.0, 0.6667, 0.1117], ["Si", 0.0, 0.1667, 0.1117], ["C", 0.1667, 0.6667, 0.1257], ["C", 0.3333, 0.0, 0.1257], ["C", 0.1667, 0.1667, 0.1257], ["C", 0.3333, 0.5, 0.1257], ["C", 0.5, 0.8333, 0.1257], ["C", 0.5, 0.3333, 0.1257], ["C", 0.6667, 0.6667, 0.1257], ["C", 0.8333, 0.0, 0.1257], ["C", 0.6667, 0.1667, 0.1257], ["C", 0.8333, 0.5, 0.1257], ["C", 0.0, 0.8333, 0.1257], ["C", 0.0, 0.3333, 0.1257], ["Si", 0.1667, 0.6667, 0.1676], ["Si", 0.3333, 0.0, 0.1676], ["Si", 0.1667, 0.1667, 0.1676], ["Si", 0.3333, 0.5, 0.1676], ["Si", 0.5, 0.8333, 0.1676], ["Si", 0.5, 0.3333, 0.1676], ["Si", 0.6667, 0.6667, 0.1676], ["Si", 0.8333, 0.0, 0.1676], ["Si", 0.6667, 0.1667, 0.1676], ["Si", 0.8333, 0.5, 0.1676], ["Si", 0.0, 0.8333, 0.1676], ["Si", 0.0, 0.3333, 0.1676], ["C", 1.0, 0.5, 0.1814], ["C", 0.1667, 0.8333, 0.1814], ["C", 0.0, 0.0, 0.1814], ["C", 0.1667, 0.3333, 0.1814], ["C", 0.3333, 0.6667, 0.1814], ["C", 0.3333, 0.1667, 0.1814], ["C", 0.5, 0.5, 0.1814], ["C", 0.6667, 0.8333, 0.1814], ["C", 0.5, 1.0, 0.1814], ["C", 0.6667, 0.3333, 0.1814], ["C", 0.8333, 0.6667, 0.1814], ["C", 0.8333, 0.1667, 0.1814], ["Si", 1.0, 0.5, 0.2234], ["Si", 0.1667, 0.8333, 0.2234], ["Si", 0.0, 0.0, 0.2234], ["Si", 0.1667, 0.3333, 0.2234], ["Si", 0.3333, 0.6667, 0.2234], ["Si", 0.3333, 0.1667, 0.2234], ["Si", 0.5, 0.5, 0.2234], ["Si", 0.6667, 0.8333, 0.2234], ["Si", 0.5, 1.0, 0.2234], ["Si", 0.6667, 0.3333, 0.2234], ["Si", 0.8333, 0.6667, 0.2234], ["Si", 0.8333, 0.1667, 0.2234], ["C", 0.1667, 0.6667, 0.2374], ["C", 0.3333, 0.0, 0.2374], ["C", 0.1667, 0.1667, 0.2374], ["C", 0.3333, 0.5, 0.2374], ["C", 0.5, 0.8333, 0.2374], ["C", 0.5, 0.3333, 0.2374], ["C", 0.6667, 0.6667, 0.2374], ["C", 0.8333, 0.0, 0.2374], ["C", 0.6667, 0.1667, 0.2374], ["C", 0.8333, 0.5, 0.2374], ["C", 0.0, 0.8333, 0.2374], ["C", 0.0, 0.3333, 0.2374], ["H", 0.1667, 0.6667, 0.2612], ["H", 0.3333, 0.0, 0.2612], ["H", 0.1667, 0.1667, 0.2612], ["H", 0.3333, 0.5, 0.2612], ["H", 0.5, 0.8333, 0.2612], ["H", 0.5, 0.3333, 0.2612], ["H", 0.6667, 0.6667, 0.2612], ["H", 0.8333, 0.0, 0.2612], ["H", 0.6667, 0.1667, 0.2612], ["H", 0.8333, 0.5, 0.2612], ["H", 0.0, 0.8333, 0.2612], ["H", 0.0, 0.3333, 0.2612], ["O", 0.3368, 0.8358, 0.6871], ["O", 0.8055, 0.7641, 0.8441], ["Al", 0.4925, 0.8349, 0.6683], ["O", 0.6576, 0.971, 0.9097], ["Sc", 0.3233, 0.4935, 0.9393], ["O", 0.4041, 0.0842, 0.7062], ["O", 0.5166, 0.6546, 0.917], ["Al", 0.3759, 0.2058, 0.786], ["O", 0.6748, 0.3711, 0.6459], ["O", 0.0243, 0.6981, 0.8464], ["Sc", 0.8418, 0.0105, 0.9325], ["O", 0.633, 0.9708, 0.6931], ["O", 0.4676, 0.6568, 0.8002], ["O", 0.1719, 0.337, 0.6435], ["Sc", 0.4968, 0.3288, 0.934], ["O", 0.7647, 0.5477, 0.8035], ["O", 0.1431, 0.3471, 0.7976], ["Sc", 0.6527, 0.7763, 0.7233], ["O", 0.5363, 0.7383, 0.8631], ["Al", 0.6673, 0.5133, 0.7694], ["Al", 0.0566, 0.9451, 0.7723], ["O", 0.2689, 0.2102, 0.815], ["O", 0.871, 0.3275, 0.7934], ["Sc", 0.1842, 0.6852, 0.9309], ["Sc", 0.471, 0.5206, 0.8749], ["O", 0.0088, 0.1872, 0.8465], ["Al", 0.8987, 0.7082, 0.8205], ["O", 0.6877, 0.528, 0.9211], ["O", 0.7338, 0.6085, 0.6969], ["Sc", 0.1467, 0.6693, 0.6747], ["O", 0.346, 0.3641, 0.9082], ["O", 0.8352, 0.664, 0.9656], ["O", 0.9697, 0.344, 0.742], ["O", 0.2421, 0.0785, 0.7608], ["Al", 0.866, 0.6484, 0.7281], ["O", 0.1449, 0.8258, 0.9626], ["O", 0.0508, 0.8229, 0.7991], ["Al", 0.3306, 0.998, 0.6704], ["O", 0.4828, 0.3938, 0.7768], ["O", 0.3677, 0.8227, 0.9076], ["Sc", 0.1685, 0.1672, 0.6769], ["O", 0.8441, 0.8953, 0.7002], ["O", 0.6837, 0.8224, 0.9632], ["O", 0.0253, 0.8371, 0.7402], ["Al", 0.9814, 0.8162, 0.9445], ["O", 0.2306, 0.5134, 0.7489], ["Al", 0.8304, 0.5021, 0.9409], ["O", 0.9865, 0.4954, 0.9632], ["O", 0.3459, 0.6736, 0.6441], ["Sc", 0.3412, 0.7085, 0.7688], ["O", 0.4916, 0.6898, 0.6927], ["Sc", 0.8746, 0.6835, 0.8804], ["Sc", 0.3601, 0.4465, 0.8113], ["Al", 0.7295, 0.3261, 0.8877], ["O", 0.6404, 0.1456, 0.7535], ["O", 0.2692, 0.3424, 0.7028], ["O", 0.5144, 0.5066, 0.6459], ["Sc", 0.6362, 0.7927, 0.8247], ["O", 0.977, 0.0324, 0.7897], ["O", 0.501, 0.0051, 0.9642], ["Al", 0.8002, 0.3115, 0.7562], ["O", 0.7522, 0.4821, 0.8688], ["O", 0.1522, 0.4856, 0.9159], ["O", 0.3194, 0.1459, 0.6465], ["Al", 0.1582, 0.7505, 0.8147], ["O", 0.1567, 0.9824, 0.6918], ["O", 0.9896, 0.68, 0.9194], ["O", 0.9824, 0.1965, 0.9132], ["O", 0.285, 0.4565, 0.8556], ["Al", 0.0199, 0.3453, 0.6622], ["O", 0.323, 0.8805, 0.7487], ["Al", 0.1291, 0.381, 0.7203], ["O", 0.8525, 0.3735, 0.9172], ["Sc", 0.5134, 0.0281, 0.9227], ["O", 0.9994, 0.214, 0.6907], ["O", 0.5147, 0.1866, 0.8041], ["O", 0.9955, 0.6698, 0.6981], ["Sc", 0.3549, 0.5118, 0.6745], ["O", 0.7265, 0.2431, 0.8541], ["Al", 0.519, 0.7996, 0.8973], ["O", 0.8604, 0.1978, 0.6434], ["Al", 0.6695, 0.6722, 0.9393], ["O", 0.1636, 0.8371, 0.6448], ["Al", 0.0919, 0.1755, 0.8122], ["O", 0.4755, 0.9883, 0.6449], ["O", 0.0113, 0.4934, 0.6432], ["Al", 0.683, 0.5249, 0.6627], ["O", 0.9935, 0.977, 0.9626], ["Sc", 0.9524, 0.8188, 0.6777], ["O", 0.6754, 0.9945, 0.8157], ["O", 0.5557, 0.2198, 0.9056], ["Al", 0.0694, 0.4333, 0.777], ["Al", 0.9862, 0.3362, 0.9377], ["O", 0.5086, 0.5112, 0.9638], ["O", 0.845, 0.8185, 0.9184], ["Sc", 0.5249, 0.013, 0.7914], ["Sc", 0.8344, 0.1899, 0.8271], ["O", 0.5473, 0.8427, 0.751], ["O", 0.5179, 0.4491, 0.8395], ["O", 0.1489, 0.345, 0.9637], ["O", 0.1324, 0.6071, 0.7919], ["Sc", 0.5115, 0.9913, 0.7246], ["O", 0.146, 0.4881, 0.688], ["O", 0.3147, 0.661, 0.963], ["O", 0.6779, 0.3606, 0.9639], ["O", 0.8303, 0.6738, 0.6428], ["Sc", 0.1366, 0.3102, 0.8815], ["Sc", 0.6471, 0.372, 0.8296], ["O", 0.7324, 0.6796, 0.7514], ["O", 0.3457, 0.8561, 0.8094], ["O", 0.3552, 0.1877, 0.9626], ["O", 0.8513, 0.1765, 0.9626], ["Sc", 0.8176, 0.0275, 0.674], ["Al", 0.2335, 0.9647, 0.7291], ["O", 0.6552, 0.8601, 0.644], ["O", 0.9905, 0.004, 0.6461], ["O", 0.7822, 0.4672, 0.7472]]}, "structure_after_r2scan": {"lattice_angstrom": [[9.228, 5.328, 0.0], [-9.228, 5.328, 0.0], [0.0, 0.0, 45.077]], "sites_fractional": [["Si", 0.0009, 0.4988, 0.6069], ["Si", 0.1658, 0.8334, 0.6083], ["Si", 0.9973, 0.9997, 0.6091], ["Si", 0.1687, 0.3326, 0.6064], ["Si", 0.3349, 0.6674, 0.6074], ["Si", 0.3318, 0.1623, 0.6096], ["Si", 0.5022, 0.4998, 0.6083], ["Si", 0.6636, 0.8371, 0.608], ["Si", 0.496, 0.9985, 0.6086], ["Si", 0.6679, 0.3381, 0.6101], ["Si", 0.834, 0.6687, 0.6067], ["Si", 0.8359, 0.1711, 0.6074], ["C", 0.1672, 0.6673, 0.5943], ["C", 0.3319, 0.9995, 0.5941], ["C", 0.1665, 0.1646, 0.5948], ["C", 0.3356, 0.5003, 0.5943], ["C", 0.4983, 0.8344, 0.5934], ["C", 0.4983, 0.3314, 0.5952], ["C", 0.6659, 0.6688, 0.5943], ["C", 0.8331, 0.0016, 0.5944], ["C", 0.6658, 0.1685, 0.5959], ["C", 0.8345, 0.501, 0.594], ["C", 0.0004, 0.8354, 0.5944], ["C", 0.0024, 0.3341, 0.5928], ["Si", 0.1669, 0.6671, 0.5522], ["Si", 0.333, 1.0, 0.5523], ["Si", 0.1666, 0.1657, 0.5525], ["Si", 0.3341, 0.5001, 0.5521], ["Si", 0.4996, 0.8336, 0.552], ["Si", 0.4994, 0.3325, 0.5528], ["Si", 0.6661, 0.667, 0.5523], ["Si", 0.8334, 0.0001, 0.5524], ["Si", 0.6661, 0.1671, 0.553], ["Si", 0.8333, 0.4997, 0.5522], ["Si", 0.0002, 0.834, 0.5523], ["Si", 0.0004, 0.3333, 0.5516], ["C", 0.1667, 0.5, 0.5382], ["C", 0.3333, 0.8333, 0.5382], ["C", 0.1667, 1.0, 0.5382], ["C", 0.3333, 0.3333, 0.5382], ["C", 0.5, 0.6667, 0.5382], ["C", 0.5, 0.1667, 0.5382], ["C", 0.6667, 0.5, 0.5382], ["C", 0.8333, 0.8333, 0.5382], ["C", 0.6667, 1.0, 0.5382], ["C", 0.8333, 0.3333, 0.5382], ["C", 0.0, 0.6667, 0.5382], ["C", 0.0, 0.1667, 0.5382], ["Si", 0.1667, 0.5, 0.4962], ["Si", 0.3333, 0.8333, 0.4962], ["Si", 0.1667, 1.0, 0.4962], ["Si", 0.3333, 0.3333, 0.4962], ["Si", 0.5, 0.6667, 0.4962], ["Si", 0.5, 0.1667, 0.4962], ["Si", 0.6667, 0.5, 0.4962], ["Si", 0.8333, 0.8333, 0.4962], ["Si", 0.6667, 1.0, 0.4962], ["Si", 0.8333, 0.3333, 0.4962], ["Si", 0.0, 0.6667, 0.4962], ["Si", 0.0, 0.1667, 0.4962], ["C", 0.1667, 0.6667, 0.4822], ["C", 0.3333, 0.0, 0.4822], ["C", 0.1667, 0.1667, 0.4822], ["C", 0.3333, 0.5, 0.4822], ["C", 0.5, 0.8333, 0.4822], ["C", 0.5, 0.3333, 0.4822], ["C", 0.6667, 0.6667, 0.4822], ["C", 0.8333, 0.0, 0.4822], ["C", 0.6667, 0.1667, 0.4822], ["C", 0.8333, 0.5, 0.4822], ["C", 0.0, 0.8333, 0.4822], ["C", 0.0, 0.3333, 0.4822], ["Si", 0.1667, 0.6667, 0.4404], ["Si", 0.3333, 0.0, 0.4404], ["Si", 0.1667, 0.1667, 0.4404], ["Si", 0.3333, 0.5, 0.4404], ["Si", 0.5, 0.8333, 0.4404], ["Si", 0.5, 0.3333, 0.4404], ["Si", 0.6667, 0.6667, 0.4404], ["Si", 0.8333, 0.0, 0.4404], ["Si", 0.6667, 0.1667, 0.4404], ["Si", 0.8333, 0.5, 0.4404], ["Si", 0.0, 0.8333, 0.4404], ["Si", 0.0, 0.3333, 0.4404], ["C", 1.0, 0.5, 0.4265], ["C", 0.1667, 0.8333, 0.4265], ["C", 0.0, 0.0, 0.4265], ["C", 0.1667, 0.3333, 0.4265], ["C", 0.3333, 0.6667, 0.4265], ["C", 0.3333, 0.1667, 0.4265], ["C", 0.5, 0.5, 0.4265], ["C", 0.6667, 0.8333, 0.4265], ["C", 0.5, 1.0, 0.4265], ["C", 0.6667, 0.3333, 0.4265], ["C", 0.8333, 0.6667, 0.4265], ["C", 0.8333, 0.1667, 0.4265], ["Si", 1.0, 0.5, 0.3845], ["Si", 0.1667, 0.8333, 0.3845], ["Si", 0.0, 0.0, 0.3845], ["Si", 0.1667, 0.3333, 0.3845], ["Si", 0.3333, 0.6667, 0.3845], ["Si", 0.3333, 0.1667, 0.3845], ["Si", 0.5, 0.5, 0.3845], ["Si", 0.6667, 0.8333, 0.3845], ["Si", 0.5, 1.0, 0.3845], ["Si", 0.6667, 0.3333, 0.3845], ["Si", 0.8333, 0.6667, 0.3845], ["Si", 0.8333, 0.1667, 0.3845], ["C", 0.1667, 0.6667, 0.3705], ["C", 0.3333, 0.0, 0.3705], ["C", 0.1667, 0.1667, 0.3705], ["C", 0.3333, 0.5, 0.3705], ["C", 0.5, 0.8333, 0.3705], ["C", 0.5, 0.3333, 0.3705], ["C", 0.6667, 0.6667, 0.3705], ["C", 0.8333, 0.0, 0.3705], ["C", 0.6667, 0.1667, 0.3705], ["C", 0.8333, 0.5, 0.3705], ["C", 0.0, 0.8333, 0.3705], ["C", 0.0, 0.3333, 0.3705], ["H", 0.1667, 0.6667, 0.3468], ["H", 0.3333, 0.0, 0.3468], ["H", 0.1667, 0.1667, 0.3468], ["H", 0.3333, 0.5, 0.3468], ["H", 0.5, 0.8333, 0.3468], ["H", 0.5, 0.3333, 0.3468], ["H", 0.6667, 0.6667, 0.3468], ["H", 0.8333, 0.0, 0.3468], ["H", 0.6667, 0.1667, 0.3468], ["H", 0.8333, 0.5, 0.3468], ["H", 0.0, 0.8333, 0.3468], ["H", 0.0, 0.3333, 0.3468], ["Si", 0.9986, 0.4987, 0.0006], ["Si", 0.165, 0.833, 0.9994], ["Si", 0.9999, 0.997, 0.9992], ["Si", 0.1617, 0.3317, 0.9998], ["Si", 0.331, 0.6661, 0.9994], ["Si", 0.3361, 0.1683, 0.9983], ["Si", 0.501, 0.4992, 0.0009], ["Si", 0.668, 0.8302, 0.9993], ["Si", 0.5, 0.9996, 0.9997], ["Si", 0.6675, 0.3352, 0.0001], ["Si", 0.8329, 0.6644, 0.0028], ["Si", 0.8343, 0.1669, 0.9992], ["C", 0.1656, 0.6668, 0.0135], ["C", 0.3321, 0.9994, 0.013], ["C", 0.1663, 0.1658, 0.0124], ["C", 0.3324, 0.4989, 0.0132], ["C", 0.5005, 0.8316, 0.0129], ["C", 0.5004, 0.3331, 0.0141], ["C", 0.6663, 0.6652, 0.0147], ["C", 0.8335, 0.9993, 0.013], ["C", 0.6674, 0.1672, 0.0132], ["C", 0.8341, 0.4992, 0.0149], ["C", 1.0, 0.8328, 0.0144], ["C", 0.9981, 0.333, 0.0143], ["Si", 0.1665, 0.6668, 0.0556], ["Si", 0.3328, 0.9999, 0.0552], ["Si", 0.1666, 0.1663, 0.0551], ["Si", 0.333, 0.4997, 0.0555], ["Si", 0.5002, 0.8328, 0.0553], ["Si", 0.4999, 0.333, 0.0558], ["Si", 0.6663, 0.6664, 0.0563], ["Si", 0.8333, 1.0, 0.0553], ["Si", 0.6669, 0.1668, 0.0554], ["Si", 0.8334, 0.4995, 0.0564], ["Si", 0.0004, 0.8337, 0.0561], ["Si", 0.9994, 0.3331, 0.0559], ["C", 0.1667, 0.5, 0.0697], ["C", 0.3333, 0.8333, 0.0697], ["C", 0.1667, 1.0, 0.0697], ["C", 0.3333, 0.3333, 0.0697], ["C", 0.5, 0.6667, 0.0697], ["C", 0.5, 0.1667, 0.0697], ["C", 0.6667, 0.5, 0.0697], ["C", 0.8333, 0.8333, 0.0697], ["C", 0.6667, 1.0, 0.0697], ["C", 0.8333, 0.3333, 0.0697], ["C", 0.0, 0.6667, 0.0697], ["C", 0.0, 0.1667, 0.0697], ["Si", 0.1667, 0.5, 0.1117], ["Si", 0.3333, 0.8333, 0.1117], ["Si", 0.1667, 1.0, 0.1117], ["Si", 0.3333, 0.3333, 0.1117], ["Si", 0.5, 0.6667, 0.1117], ["Si", 0.5, 0.1667, 0.1117], ["Si", 0.6667, 0.5, 0.1117], ["Si", 0.8333, 0.8333, 0.1117], ["Si", 0.6667, 1.0, 0.1117], ["Si", 0.8333, 0.3333, 0.1117], ["Si", 0.0, 0.6667, 0.1117], ["Si", 0.0, 0.1667, 0.1117], ["C", 0.1667, 0.6667, 0.1257], ["C", 0.3333, 0.0, 0.1257], ["C", 0.1667, 0.1667, 0.1257], ["C", 0.3333, 0.5, 0.1257], ["C", 0.5, 0.8333, 0.1257], ["C", 0.5, 0.3333, 0.1257], ["C", 0.6667, 0.6667, 0.1257], ["C", 0.8333, 0.0, 0.1257], ["C", 0.6667, 0.1667, 0.1257], ["C", 0.8333, 0.5, 0.1257], ["C", 0.0, 0.8333, 0.1257], ["C", 0.0, 0.3333, 0.1257], ["Si", 0.1667, 0.6667, 0.1676], ["Si", 0.3333, 0.0, 0.1676], ["Si", 0.1667, 0.1667, 0.1676], ["Si", 0.3333, 0.5, 0.1676], ["Si", 0.5, 0.8333, 0.1676], ["Si", 0.5, 0.3333, 0.1676], ["Si", 0.6667, 0.6667, 0.1676], ["Si", 0.8333, 0.0, 0.1676], ["Si", 0.6667, 0.1667, 0.1676], ["Si", 0.8333, 0.5, 0.1676], ["Si", 0.0, 0.8333, 0.1676], ["Si", 0.0, 0.3333, 0.1676], ["C", 1.0, 0.5, 0.1814], ["C", 0.1667, 0.8333, 0.1814], ["C", 0.0, 0.0, 0.1814], ["C", 0.1667, 0.3333, 0.1814], ["C", 0.3333, 0.6667, 0.1814], ["C", 0.3333, 0.1667, 0.1814], ["C", 0.5, 0.5, 0.1814], ["C", 0.6667, 0.8333, 0.1814], ["C", 0.5, 1.0, 0.1814], ["C", 0.6667, 0.3333, 0.1814], ["C", 0.8333, 0.6667, 0.1814], ["C", 0.8333, 0.1667, 0.1814], ["Si", 1.0, 0.5, 0.2234], ["Si", 0.1667, 0.8333, 0.2234], ["Si", 0.0, 0.0, 0.2234], ["Si", 0.1667, 0.3333, 0.2234], ["Si", 0.3333, 0.6667, 0.2234], ["Si", 0.3333, 0.1667, 0.2234], ["Si", 0.5, 0.5, 0.2234], ["Si", 0.6667, 0.8333, 0.2234], ["Si", 0.5, 1.0, 0.2234], ["Si", 0.6667, 0.3333, 0.2234], ["Si", 0.8333, 0.6667, 0.2234], ["Si", 0.8333, 0.1667, 0.2234], ["C", 0.1667, 0.6667, 0.2374], ["C", 0.3333, 0.0, 0.2374], ["C", 0.1667, 0.1667, 0.2374], ["C", 0.3333, 0.5, 0.2374], ["C", 0.5, 0.8333, 0.2374], ["C", 0.5, 0.3333, 0.2374], ["C", 0.6667, 0.6667, 0.2374], ["C", 0.8333, 0.0, 0.2374], ["C", 0.6667, 0.1667, 0.2374], ["C", 0.8333, 0.5, 0.2374], ["C", 0.0, 0.8333, 0.2374], ["C", 0.0, 0.3333, 0.2374], ["H", 0.1667, 0.6667, 0.2612], ["H", 0.3333, 0.0, 0.2612], ["H", 0.1667, 0.1667, 0.2612], ["H", 0.3333, 0.5, 0.2612], ["H", 0.5, 0.8333, 0.2612], ["H", 0.5, 0.3333, 0.2612], ["H", 0.6667, 0.6667, 0.2612], ["H", 0.8333, 0.0, 0.2612], ["H", 0.6667, 0.1667, 0.2612], ["H", 0.8333, 0.5, 0.2612], ["H", 0.0, 0.8333, 0.2612], ["H", 0.0, 0.3333, 0.2612], ["O", 0.3356, 0.8264, 0.6868], ["O", 0.8017, 0.7424, 0.844], ["Al", 0.4922, 0.8283, 0.6678], ["O", 0.6541, 0.9629, 0.9095], ["Sc", 0.3235, 0.4893, 0.9392], ["O", 0.4014, 0.0718, 0.7065], ["O", 0.5161, 0.649, 0.9167], ["Al", 0.3717, 0.1835, 0.7871], ["O", 0.6731, 0.3654, 0.6458], ["O", 0.0221, 0.6793, 0.8466], ["Sc", 0.8389, 0.0043, 0.9328], ["O", 0.6312, 0.9638, 0.6928], ["O", 0.4669, 0.6364, 0.8002], ["O", 0.1711, 0.3326, 0.6435], ["Sc", 0.4984, 0.3238, 0.9342], ["O", 0.7592, 0.5251, 0.8038], ["O", 0.1383, 0.3213, 0.7976], ["Sc", 0.6511, 0.7593, 0.7229], ["O", 0.5332, 0.7267, 0.8626], ["Al", 0.6643, 0.4936, 0.7695], ["Al", 0.0517, 0.922, 0.7726], ["O", 0.2666, 0.1884, 0.8164], ["O", 0.8686, 0.3074, 0.7936], ["Sc", 0.1817, 0.6775, 0.9313], ["Sc", 0.4692, 0.511, 0.8748], ["O", 0.0092, 0.1709, 0.8475], ["Al", 0.8951, 0.6854, 0.8203], ["O", 0.6876, 0.5236, 0.921], ["O", 0.7248, 0.5954, 0.6974], ["Sc", 0.1453, 0.6605, 0.674], ["O", 0.3445, 0.3572, 0.9084], ["O", 0.8344, 0.6604, 0.9656], ["O", 0.9672, 0.3263, 0.7422], ["O", 0.2372, 0.0581, 0.7617], ["Al", 0.8608, 0.6326, 0.7276], ["O", 0.1438, 0.8221, 0.9625], ["O", 0.0463, 0.7955, 0.7983], ["Al", 0.3302, 0.9895, 0.6702], ["O", 0.481, 0.371, 0.7777], ["O", 0.3644, 0.8129, 0.9074], ["Sc", 0.1691, 0.1594, 0.6763], ["O", 0.8397, 0.884, 0.6996], ["O", 0.6824, 0.818, 0.9632], ["O", 0.0199, 0.8208, 0.7395], ["Al", 0.9798, 0.8116, 0.9445], ["O", 0.2283, 0.4938, 0.7493], ["Al", 0.8301, 0.4973, 0.941], ["O", 0.9865, 0.4922, 0.9633], ["O", 0.3444, 0.6678, 0.644], ["Sc", 0.3377, 0.6908, 0.7689], ["O", 0.4913, 0.6824, 0.692], ["Sc", 0.8714, 0.667, 0.8801], ["Sc", 0.3561, 0.4268, 0.8115], ["Al", 0.7298, 0.3118, 0.888], ["O", 0.6365, 0.1284, 0.7542], ["O", 0.2701, 0.3342, 0.7022], ["O", 0.5129, 0.5014, 0.6455], ["Sc", 0.6347, 0.7748, 0.8243], ["O", 0.9728, 0.0058, 0.7918], ["O", 0.5006, 0.9994, 0.9641], ["Al", 0.7977, 0.2941, 0.7565], ["O", 0.7483, 0.4652, 0.869], ["O", 0.1517, 0.48, 0.9161], ["O", 0.3185, 0.1397, 0.6464], ["Al", 0.1554, 0.7279, 0.8149], ["O", 0.155, 0.9742, 0.692], ["O", 0.9885, 0.6745, 0.9195], ["O", 0.9817, 0.1905, 0.9137], ["O", 0.2821, 0.4433, 0.8553], ["Al", 0.019, 0.3382, 0.6622], ["O", 0.316, 0.8603, 0.7479], ["Al", 0.1267, 0.3679, 0.72], ["O", 0.8527, 0.3678, 0.9177], ["Sc", 0.5084, 0.0173, 0.9227], ["O", 0.9996, 0.2058, 0.6906], ["O", 0.5092, 0.1633, 0.8056], ["O", 0.9882, 0.656, 0.6968], ["Sc", 0.3531, 0.5047, 0.6738], ["O", 0.7269, 0.2266, 0.8549], ["Al", 0.5167, 0.7917, 0.8965], ["O", 0.8602, 0.1919, 0.6435], ["Al", 0.6692, 0.6683, 0.9392], ["O", 0.1629, 0.832, 0.645], ["Al", 0.0895, 0.1523, 0.8134], ["O", 0.4735, 0.9813, 0.6448], ["O", 0.0117, 0.4871, 0.6431], ["Al", 0.6798, 0.5177, 0.6626], ["O", 0.9926, 0.973, 0.9626], ["Sc", 0.9525, 0.8119, 0.6775], ["O", 0.6753, 0.9773, 0.816], ["O", 0.5563, 0.2116, 0.9063], ["Al", 0.0673, 0.411, 0.7773], ["Al", 0.9864, 0.3309, 0.938], ["O", 0.5087, 0.5082, 0.9638], ["O", 0.8436, 0.8141, 0.9186], ["Sc", 0.5249, 0.9943, 0.7918], ["Sc", 0.8345, 0.1725, 0.8277], ["O", 0.543, 0.8251, 0.7507], ["O", 0.5134, 0.4319, 0.8403], ["O", 0.1482, 0.3413, 0.9638], ["O", 0.1305, 0.5827, 0.793], ["Sc", 0.5066, 0.9745, 0.7247], ["O", 0.144, 0.48, 0.6884], ["O", 0.3146, 0.6568, 0.9631], ["O", 0.6781, 0.3584, 0.964], ["O", 0.8268, 0.6679, 0.643], ["Sc", 0.1373, 0.2991, 0.8819], ["Sc", 0.6395, 0.3516, 0.8303], ["O", 0.7283, 0.6613, 0.7519], ["O", 0.3431, 0.8335, 0.8084], ["O", 0.3544, 0.184, 0.9626], ["O", 0.8513, 0.173, 0.9628], ["Sc", 0.8155, 0.0196, 0.6738], ["Al", 0.2303, 0.9507, 0.7291], ["O", 0.6532, 0.8554, 0.6438], ["O", 0.9897, 0.9977, 0.6461], ["O", 0.7811, 0.451, 0.747]]}, "definitions": "The barrier for holes is the channel's valence edge less the insulator's, and that for electrons is the insulator's conduction edge less the channel's. By our own rule, the glass's valence edge passes over one filled level for every 20 anions, which in oxides usually puts it 0.2 to 0.7 eV under the highest, and with nitrogen can put it further. Its conduction edge passes over up to as many empty levels that are spread over fewer than ten atoms.", "notes_on_the_results": {"known_limit": "Against 12 measured cases on GaN and SiC, ten of this method's conduction edges were within about 0.8 eV, as often high as low. MgO's was about 3 eV too low, and that of an oxide of Al and Ti 1.5 eV too high. So a change in the barrier for electrons between insulators was no better than predicting none. "}, "run_times": ["r²SCAN and HSE06 on the channel's crystal (8 atoms): 8 s on 16 vCPUs (Intel Xeon).", "melt, quench and vibrations of the glass with PET-MAD, 6 runs (115 atoms): 2,733 to 3,621 s each on 4 vCPUs (AMD EPYC).", "r²SCAN relaxation of the glass in the DFT code, 6 runs (115 atoms): 91 to 997 s each on 16 vCPUs (AMD EPYC, Intel Xeon).", "levels of the glass in the DFT code, once with HSE06 and twice with dielectric-dependent PBE0, 6 runs (115 atoms): 231 to 349 s each on 16 vCPUs (AMD EPYC, Intel Xeon).", "melt and quench of the insulator on the channel with PET-MAD, 10 runs (285 atoms): 828 to 1,966 s each on 16 vCPUs (AMD EPYC, Intel Xeon).", "r²SCAN relaxation of the stack in the DFT code, 10 runs (381 atoms): 165 to 398 s each on 16 vCPUs (AMD EPYC)."]}